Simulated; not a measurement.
{"property": "segregation of a dopant, solute or vacancy to a planar fault", "host": "Cu", "host_structure": "fcc", "fault": "extrinsic stacking fault on (1 1 1)", "guest": "Rh on a site of Cu", "series": ["Guests on sites of Cu at the extrinsic stacking fault on (1 1 1) in fcc Cu"], "definition": "A segregation energy is that of the cell with the guest at a site, less that with it at the reference, 12.4 Å from the fault's middle. A negative one means that the fault binds the guest.", "method": "r²SCAN, with plane waves and PAW, in a fixed periodic cell of 156 sites, in which the faults lie 27 Å apart and the guest 8.8 Å from its images. The learned potential PET-MAD, which knows no charge, relaxed 15 starts, with the guest or its neighbours pushed off each site. r²SCAN relaxed every atom, from each ideal site, keeping each start's symmetry. The plane waves faded out smoothly about a cutoff of 450 eV, with Gaussian smearing of 0.2 eV, and energies are taken to zero width. It was relaxed on 4×4×1 k-points, and its energy is on 7×7×2. The DFT code's search for lower electronic states ran on each final structure, on the coarser mesh, and included magnetic ones. PBEsol and RPBE repeated the main sites as single points on r²SCAN's structures, at 360 and 360 eV. The structures were scaled by 0.997 for PBEsol and 1.027 for RPBE, which brings the pure host to that functional's own volume. There is no spin–orbit coupling, and no vibration or temperature. Neighbours are listed out to 3.08 Å, or to 1.22 times the nearest one's distance if that is more.", "known_errors": "No segregation energy has been checked directly. The changes that they imply in an intrinsic fault's energy missed their check against four measured alloys of Cu and Ag, with 5 to 10% of solute: all fell, as measured, but the median error was 75% (8 mJ/m²), and the three of Cu fell too far. Wider or longer cells, or denser k-meshes, moved the energies of ten substitutional solutes in nonmagnetic elemental metals by 0.005 eV (5%) on average, and at most by 0.02. Larger cells weren't tried in compounds. A search with three times the starts and no symmetry changed one of 13 cases drawn at random, none of them an interstitial, by over 0.01 eV. That was Ni in TiN, by 0.06, which can leave its site in several directions. A metal's expansion is an estimate, corrected by the finer mesh's stress and a guessed stiffness, and can differ by 0.05 Å from its relaxed structure's.", "segregation_energy_on_the_site_nearest_the_fault's_middle_eV": {"r2SCAN": 0.023, "PBEsol": 0.026, "RPBE": 0.021}, "agreement": "The methods agree on the sign. They span 0.005, or 21% of their mean size.", "lowest_site_near_the_fault": {"height_ang": -4.14, "segregation_energy_eV": {"r2SCAN": 0.008, "PBEsol": 0.01, "RPBE": 0.008}}, "sites": [{"height_ang": 0.0, "segregation_energy_eV": {"r2SCAN": 0.023, "PBEsol": 0.026, "RPBE": 0.021}, "r2SCAN": {"without_the_guest": {"stacking": "cubic", "neighbours_ang": "12 Cu at 2.529", "bader_charge_e": 0.0}, "neighbours_ang": "6 Cu at 2.555, 6 Cu at 2.564", "move_off_the_site_ang": 0.0, "bader_charge_e": -0.42, "segregation_on_the_coarser_mesh_eV": -0.032}}, {"height_ang": -2.07, "segregation_energy_eV": {"r2SCAN": 0.012, "PBEsol": 0.013, "RPBE": 0.012}, "r2SCAN": {"without_the_guest": {"stacking": "hexagonal", "neighbours_ang": "12 Cu at 2.530", "bader_charge_e": 0.0}, "neighbours_ang": "6 Cu at 2.557, 6 Cu at 2.567", "move_off_the_site_ang": 0.0, "bader_charge_e": -0.42, "segregation_on_the_coarser_mesh_eV": -0.027}}, {"height_ang": -4.14, "segregation_energy_eV": {"r2SCAN": 0.008, "PBEsol": 0.01, "RPBE": 0.008}, "r2SCAN": {"without_the_guest": {"stacking": "cubic", "neighbours_ang": "9 Cu at 2.528, 3 Cu at 2.532", "bader_charge_e": 0.0}, "neighbours_ang": "9 Cu at 2.556, 3 Cu at 2.567", "move_off_the_site_ang": 0.01, "bader_charge_e": -0.42, "segregation_on_the_coarser_mesh_eV": -0.003}}, {"height_ang": -10.33, "segregation_energy_eV": {"r2SCAN": -0.001}, "r2SCAN": {"without_the_guest": {"stacking": "cubic", "neighbours_ang": "12 Cu at 2.528", "bader_charge_e": 0.0}, "neighbours_ang": "6 Cu at 2.556, 6 Cu at 2.561", "move_off_the_site_ang": 0.0, "bader_charge_e": -0.42, "segregation_on_the_coarser_mesh_eV": -0.002}}, {"height_ang": -12.39, "role": "the reference", "stands_at_eV": 0.0, "r2SCAN": {"without_the_guest": {"stacking": "cubic", "neighbours_ang": "12 Cu at 2.528", "bader_charge_e": 0.0}, "neighbours_ang": "6 Cu at 2.556, 6 Cu at 2.561", "move_off_the_site_ang": 0.0, "bader_charge_e": -0.42}}], "change_in_the_fault's_energy_for_each_percent_of_those_sites_mJ_per_m2": {"about": "It's an estimate for dilute guests spread at random, with no segregation. One part sums the energies on the 5 atomic planes of Cu nearest the fault, and is uncertain by about 0.7, from the reference alone. The other is from the fault's own stress, as each per cent changes the lattice by +0.087%, taken as alike along all axes.", "r2SCAN": 2.1, "its_parts": {"from_the_sites": 1.8, "from_the_lattice": 0.3}}, "relaxation_volume_at_the_reference_from_the_cell's_pressure_r2SCAN_ang3": 3.0, "clean_fault_r2SCAN": {"energy_mJ_per_m2": 52.7, "expansion_along_the_normal_ang": 0.01, "volume_for_each_site_ang3": 11.43}, "perfect_crystal_r2SCAN": {"space_group": "Fm-3m (225)", "unstrained_cell_to_which_the_indices_refer": {"a_ang": 3.576, "b_ang": 3.576, "c_ang": 3.576, "alpha": 90.0, "beta": 90.0, "gamma": 90.0}, "bulk_modulus_at_fixed_shape_and_sites_GPa": 162}, "structures_r2SCAN": {"about": "The atoms are those nearest the guest, in Å from it, with z along the fault's normal.", "cell_ang": [[7.585, -4.379, 0.0], [0.0, 8.759, 0.0], [0.0, 0.0, 26.848]], "at_a_height_of_0.0_ang": ["Rh 0.000 0.000 0.000", "Cu 1.277 2.212 0.000", "Cu 2.555 0.000 0.000", "Cu -1.277 -2.212 0.000", "Cu 1.277 -2.212 0.000", "Cu -2.555 0.000 0.000", "Cu -1.277 2.212 0.000", "Cu -1.277 -0.737 -2.097", "Cu 0.000 1.474 -2.097", "Cu -1.277 0.737 2.097", "Cu 1.277 -0.737 -2.097", "Cu 0.000 -1.474 2.097", "Cu 1.277 0.737 2.097", "Cu -2.528 -1.460 2.072", "Cu 2.528 1.460 -2.072", "Cu 2.528 -1.460 2.072", "Cu 0.000 -2.920 -2.072", "Cu 0.000 2.920 2.072", "Cu -2.528 1.460 -2.072", "Cu 0.000 0.000 -4.147", "Cu 0.000 0.000 4.147", "Cu 3.793 2.190 0.000", "Cu 0.000 4.379 0.000", "Cu 3.793 -2.190 0.000", "Cu -1.265 3.654 -2.074", "Cu -2.532 2.922 2.074", "Cu 2.532 -2.922 -2.074", "Cu 1.265 -3.654 2.074"], "at_the_reference": ["Rh 0.000 0.000 0.000", "Cu 1.278 2.213 0.000", "Cu 2.556 0.000 0.000", "Cu -1.278 -2.213 0.000", "Cu 1.278 -2.213 0.000", "Cu -2.556 0.000 0.000", "Cu -1.278 2.213 0.000", "Cu 1.279 0.738 -2.093", "Cu 0.000 -1.476 -2.093", "Cu -1.279 0.738 -2.093", "Cu -1.279 -0.738 2.094", "Cu 1.279 -0.738 2.094", "Cu 0.000 1.476 2.094", "Cu -2.526 -1.459 -2.067", "Cu 2.526 -1.459 -2.067", "Cu 0.000 2.917 -2.067", "Cu 2.526 1.459 2.068", "Cu 0.000 -2.917 2.068", "Cu -2.526 1.459 2.068", "Cu -3.793 -2.190 0.000", "Cu 0.000 4.379 0.000", "Cu 3.793 -2.190 0.000", "Cu 2.534 -2.923 2.071", "Cu 1.264 -3.656 -2.070", "Cu -1.264 3.656 2.071", "Cu -2.534 2.923 -2.070", "Cu 1.265 0.730 4.142", "Cu -1.265 -0.730 -4.142", "Cu 0.000 -1.460 4.142", "Cu 1.265 -0.730 -4.142"]}, "run_times": ["r²SCAN relaxation of the perfect crystal, in the DFT code (1 atoms): 12 s on 8 vCPUs (AMD EPYC).", "r²SCAN relaxation of a fault, with single points of it and of the perfect crystal, in the DFT code (13 atoms): 270 s on 16 vCPUs (AMD EPYC).", "a search of a guest's sites and forms on the learned potential PET-MAD (156 atoms): 72 s on 16 vCPUs (Intel Xeon).", "r²SCAN runs of the wide cell without a guest, in the DFT code, 2 runs (156 atoms): 82 to 492 s each on 16 vCPUs (AMD EPYC, Intel Xeon).", "r²SCAN relaxation and single point of a guest at one site, in the DFT code, 5 runs (156 atoms): 1,302 to 3,016 s each on 16 vCPUs (AMD EPYC, AMD EPYC 9755, Intel Xeon, Intel Xeon 6975P-C).", "PBEsol search for the perfect crystal's volume, in the DFT code (1 atoms): 4 s on 8 vCPUs (AMD EPYC).", "PBEsol single points on r²SCAN's structures, in the DFT code, 4 runs (156 atoms): 513 to 878 s each on 16 vCPUs (AMD EPYC, AMD EPYC 9755, Intel Xeon).", "RPBE search for the perfect crystal's volume, in the DFT code (1 atoms): 6 s on 8 vCPUs (AMD EPYC).", "RPBE single points on r²SCAN's structures, in the DFT code, 4 runs (156 atoms): 421 to 1,431 s each on 16 vCPUs (AMD EPYC, AMD EPYC 9755, Intel Xeon)."]}